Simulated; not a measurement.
{"formula": "TiNi6Pd", "space_group": "P4/mmm", "property": "relaxed structure and formation energy", "method": {"name": "r²SCAN", "program": "dft", "known_error": "On magnetic metals in our tests, it missed measured formation enthalpies by 0.08 eV per atom and volumes by 2% on average. Its competing phases and elements may have used any of our builds. Put on one zero, their energies agreed within 0.13 meV per atom in nine of ten, but about one magnetic run in fifty ended in another state."}, "notes": ["A learned potential took the relaxation's first steps, and DFT finished it. No distortion of lower symmetry was looked for, except any that an order of spins or orbitals brings, so the crystal may be unstable against one.", "The hull is built from a list of measured and predicted phases of these elements, in the same method. Most of those were relaxed by a learned potential and then loosely by DFT, which in a few left the potential's cell as it was.", "In our tests the cohesive energies of 22 transition metals missed by 0.4 eV per atom on average, and a compound carries its elements' errors in proportion.", "The states at the Fermi level are averaged over about 0.1 eV.", "A label such as Ni1 counts that element's sites, in the structure's order.", "The formation energy is relative to ω-Ti (lower in r²SCAN than its usual form), ferromagnetic fcc Ni and fcc Pd (ferromagnetic in r²SCAN, unlike the real metal; the moments lower that metal by about 10 meV per Pd atom).", "Our list of phases has no other structure of this formula, so none was compared."], "caution": "Some of these results are doubtful; see the notes after them.", "values": {"formation_energy_eV_per_atom": -0.165, "energy_above_hull_meV_per_atom": 100, "cohesive_energy_eV_per_atom": 4.75, "band_gap_eV": 0.0, "states_at_fermi_level_per_eV_per_atom": 1.08, "unenhanced_sommerfeld_coefficient_mJ_per_K2_per_mol_of_atoms": 2.55, "density_g_per_cm3": 9.09, "volume_Å3_per_atom": 11.56, "magnetic_order": "ferrimagnetic", "kind_of_order_is_decided_in_this_method": true, "net_moment_μB_per_formula_unit": 1.96, "dimensions_of_bonding": 3, "is_polar": false, "nearest_neighbours_Å": {"Ni–Ni": 2.51, "Ti–Ni": 2.52, "Ni–Pd": 2.54}, "neighbours": {"Ti": "12 Ni (8 at 2.52 and 4 at 2.54 Å) [cuboctahedron]", "Ni1": "8 Ni at 2.54 Å, 2 Ti at 2.54 Å and 2 Pd at 2.54 Å [cuboctahedron]", "Ni2": "8 Ni (2 at 2.51, 4 at 2.54 and 2 at 2.57 Å), 2 Ti at 2.52 Å and 2 Pd at 2.55 Å [cuboctahedron]", "Pd": "12 Ni (4 at 2.54 and 8 at 2.55 Å) [cuboctahedron]"}, "shortest_distances_of_other_pairs_Å": {"Ti–Ti": 3.58, "Pd–Pd": 3.58, "Ti–Pd": 3.6}, "lowest_mixture_of_other_formulas": [{"formula": "Ni", "share_of_atoms": 0.5}, {"formula": "TiNi3", "space_group": "P6_3/mmc", "share_of_atoms": 0.333, "formation_energy_eV_per_atom": -0.465, "structure_is_from": "the Materials Project"}, {"formula": "TiPd3", "space_group": "P6_3/mmc", "share_of_atoms": 0.167, "formation_energy_eV_per_atom": -0.658, "structure_is_from": "the Materials Project"}], "energy_above_that_mixture_meV_per_atom": 100}, "structure": {"cell": {"a": 5.084, "c": 3.578}, "sites": [["Ti", "1a", 0, 0, 0], ["Ni", "2f", 0, 0.5, 0], ["Ni", "4k", 0.2468, 0.2468, 0.5], ["Pd", "1c", 0.5, 0.5, 0]], "relaxed_in": "r²SCAN", "before_relaxation": {"source": "a calculated one from the Alexandria database", "space_group": "P4/mmm", "cell": {"a": 5.147, "c": 3.608}, "sites": [["Ti", "1a", 0, 0, 0], ["Ni", "2f", 0, 0.5, 0], ["Ni", "4k", 0.2466, 0.2466, 0.5], ["Pd", "1c", 0.5, 0.5, 0]]}}, "notes_on_the_results": {"notes": ["DFT often gives a metal weak moments that the real one lacks, so this one's may not be real."]}, "run_times": {"relaxation_and_ground_state": ["The learned potential PET-OMat, first guess at the structure, which DFT may not use (8 atoms): 11 s on 4 vCPUs (Intel Xeon).", "r²SCAN single point, 27 runs: from 8 s (8 atoms, 350 k-points, light settings) to 51 s (16 atoms, 192 k-points, spin-polarised, light settings) on 4 vCPUs (AMD EPYC), summing to 12 min.", "r²SCAN single point, 3 runs (16 atoms, 192 k-points, spin-polarised, light settings): 14 to 67 s each on 16 vCPUs (AMD EPYC), summing to 97 s.", "r²SCAN relaxation (8 atoms, 400 k-points, spin-polarised, 5 steps): 13 s on 16 vCPUs (AMD EPYC).", "r²SCAN single point, 3 runs (16 atoms, spin-polarised, light settings): from 85 s (180 k-points) to 10 min (192 k-points) on 16 vCPUs (AMD EPYC), summing to 20 min.", "r²SCAN single point with band energies (8 atoms, 900 k-points, bands at 228 k-points, spin-polarised): 22 s on 16 vCPUs (AMD EPYC).", "Together these used 6.6 vCPU-hours."]}}